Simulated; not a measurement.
{"formula": "Na2ReF7", "space_group": "C2/c", "property": "band gap", "method": {"name": "HSE06, without phonons or spin–orbit coupling", "program": "dft", "known_error": "In our one test on a magnet of a 4d or 5d metal HSE06's gap was about 2 eV wider than the measured one, and in 44 magnetic insulators of 3d metals it missed by 0.7 eV on average."}, "notes": ["Excitations within a partly filled d shell can absorb light far below this gap.", "Spin–orbit coupling, which is left out, may change this gap.", "Coordinates of k are in the reciprocal axes of the conventional cell.", "The remaining notes are on the crystal's structure and ground state.", "The magnetic orders were compared without spin–orbit coupling, which is strong on Re, and can change which is lowest.", "r²SCAN can choose the wrong magnetic order, or give one to a crystal that really has none."], "structure": {"cell": {"a": 12.469, "b": 6.135, "c": 8.615, "beta": 128.01}, "sites": [["Na", "8f", 0.1927, 0.0806, 0.2887], ["Re", "4e", 0, 0.6261, 0.25], ["F", "4e", 0, 0.9428, 0.25], ["F", "8f", 0.0872, 0.3272, 0.027], ["F", "8f", 0.1192, 0.3723, 0.3766], ["F", "8f", 0.1627, 0.2995, 0.7774]], "relaxed_in": "r²SCAN", "starting_structure": "a calculated one from the Alexandria database"}, "values": {"band_gap_eV": 3.68, "gap_type": "indirect", "valence_top_at": "zone-boundary point k = (0, 0, 0.5)", "conduction_bottom_at": "zone-boundary point k = (0.5, 0.5, 0)", "least_direct_gap_eV": 3.73, "least_direct_gap_at": "zone-boundary point k = (0, 0, 0.5)", "band_gap_with_spin_orbit_eV": null}, "ground_state": {"method": "r²SCAN", "program": "dft", "energy_above_hull_meV_per_atom": 2, "band_gap_eV": 2.23, "band_gap_with_spin_orbit_eV": 2.04, "magnetic_order": "antiferromagnetic"}, "notes_on_the_results": {"notes": ["HSE06 with spin–orbit coupling isn't set up here for magnets. The change that the coupling makes in r²SCAN would leave a gap of 3.49 eV, but what it does to this partly filled shell there needn't hold in HSE06."]}, "run_times": {"this_property": ["HSE06 single point with band energies (20 atoms, 36 k-points, bands at 5 k-points, spin-polarised): 57 s on 16 vCPUs (AMD EPYC)."]}}